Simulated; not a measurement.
{"material": "Im-3m Cr(111) on I222 Ag₂BaSnSe₄(010)", "family": "metals on semiconductors and insulators", "design": {"substrate": "Ag2BaSnSe4", "film": "Cr", "fit": 1}, "method": "One abrupt interface between two stoichiometric slabs in vacuum, at 0 K, with the film strained to the substrate. Indices are on the axes of each space group's standard setting. Each crystal was relaxed beforehand in r²SCAN+rVV10 in VASP. The learned potential PET-MAD ranked its faces and endings, and with D3 chose the arrangement, and but for magnetic metals and some other magnets set the film's thinning and inner displacements and each slab's far face, which DFT holds as they are. r²SCAN+rVV10 in our DFT code (PAW, 480 eV, dipole correction) relaxed up to 6 Å on each side of the interface, and the same atoms of each slab alone, for up to three pairs of endings. The values are those of the pair with the highest work of separation less the cost of its two cuts, which is the potential's less what the bare slabs gain in DFT. Band edges are those of the unstrained bulk crystals in HSE06, plus any spin–orbit shift from r²SCAN in VASP, lined up by the atoms' potentials in each slab's middle, and followed to the interface along any field there.", "check_against_measurements": {"summary": "The barriers were compared with published measurements on 249 pairs, whatever face was measured and with a pair's two barriers related by its measured gap, and were 0.45 eV off for electrons and 0.53 for holes (root mean square), with the largest misses on wide gaps. Their differences between two substrates under one metal beat predicting none, though for electrons only narrowly without the gaps of over 5 eV, but those between two metals on one substrate didn't: they were 0.44 eV off against 0.38, though 70% of those measured at 0.2 eV or more had the right sign. The works were compared with those of 62 pairs, mostly from liquid drops on ceramics or glass and then raised by 28% (the median by which the solid metals' calculated surface energies exceed their liquids' measured surface tensions), and were 0.76 J/m² too high on average, most of all on nitrides, SiC and diamond, and their differences were worse than predicting none (1.04 against 0.54 J/m²). The dipole is unchecked. Where two metals' barriers were calculated to differ by 0.65 eV or more, the measured difference was typically a third of that, so a ranking of metals is the calculation's, and may not hold in real contacts. The 25 electron barriers that were calculated at 0.6 eV or less, with 1.5 eV or more for holes, were 0.5 eV too low on average. About a fifth of the library was added after this comparison: most of its magnets, ordered alloys and semimetals, every crystal of over 24 atoms, and those with Pr, Nd or a noble gas. Eleven electron barriers with those metals, seven of them Cr's, were then 0.77 eV off, or 0.43 without Cr on BN, which was 2.2 eV too low. Three more were stopped unfinished.", "properties": {"electron barrier": {"bar": "missed, with an error in a change of substrate of 0.63 eV, against a bar of 0.40 and 1.31 for predicting no change", "least_change_taken_as_resolved": "0.65 eV"}, "hole barrier": {"bar": "missed, with an error in a change of substrate of 0.80 eV, against a bar of 0.40 and 1.71 for predicting no change", "least_change_taken_as_resolved": "0.8 eV"}}, "failed": {"a barrier's change between two metals on one substrate": "an error of 0.44 eV, against a bar of 0.40 and 0.38 for predicting no change", "work of separation": "an error in a change of 1.04 J/m², against a bar of 0.45 and 0.54 for predicting no change"}}, "known_limit": "Against measurements of liquid metals on crystals with a gap, this method's works of separation did worse than predicting no change. They are those of ideal, clean faces, and can be many times the measured ones, above all on diamond, SiC and nitrides.", "warnings": ["r²SCAN makes chromium's moments several times too large, and its real order is a spin-density wave, so these values needn't be real chromium's.", "Chromium's calculated lattice constant is 2.3% over the measured one, so the strains aren't real chromium's.", "Nothing tests how far the two crystals would react in time, or whether this interface could be grown. Other faces, endings or oxygen contents can give very different values."], "caution": "Some of these results are doubtful; see the notes after them.", "substrate": {"formula": "Ag2BaSnSe4", "space_group": "I222", "lattice_lengths_A": [7.139, 7.479, 8.349], "face": "(010)", "cells_in_the_ending": 1, "outer_planes_before_relaxing": "Se₂, Ag₂BaSn at 1.5 Å, Se₂ at 3.0 Å", "on_the_relaxed_bare_face": "each element's outermost atom lies at a depth of 0.0 Å for Se, 1.4 Å for Sn, 1.6 Å for Ag and 1.7 Å for Ba", "hse06_gap_eV": 0.87, "r2scan_rvv10_gap_without_spin_orbit_coupling_eV": 0.39, "spin_orbit_coupling_included": true, "bare_ionisation_energy_eV": 5.07, "bare_electron_affinity_eV": 4.19}, "film": {"formula": "Cr", "space_group": "Im-3m", "lattice_lengths_A": [2.951, 2.951, 2.951], "face": "(111)", "cells_in_the_ending": 1, "outer_planes_before_relaxing": "Cr, Cr at 0.9 Å, Cr at 1.7 Å, Cr at 2.6 Å", "space_group_note": "The group is that without the spins. The cell was relaxed in a magnetic order of lower symmetry.", "note": "The lattice lengths are the unstrained crystal's, and the bare levels the strained film's.", "bare_work_function_eV": 3.75}, "fit": "4 cells of Cr(111) on 1 of Ag₂BaSnSe₄(010), with [1-21] along [100], in 59.6 Å² and 104 atoms; the film is strained by +0.0% and −1.2% in the plane and +0.7% along its normal", "values": {"electron_barrier_eV": 0.13, "hole_barrier_eV": 0.74, "work_of_separation_J_per_m2": 2.18, "shortest_distance_across_A": 2.47, "interface_dipole_eV": -0.57}, "standard_errors": {"electron_barrier_eV": 0.2, "hole_barrier_eV": 0.2, "interface_dipole_eV": 0.2}, "definitions": {"electron_barrier_eV": "The substrate's conduction edge less the Fermi level.", "hole_barrier_eV": "The Fermi level less the substrate's valence edge.", "work_of_separation_J_per_m2": "The energy to part the interface into two relaxed slabs, with the film still strained.", "shortest_distance_across_A": "The shortest distance between an atom of the substrate and one of the film.", "interface_dipole_eV": "How far joining raises the film's levels against the substrate's, from where a common vacuum level puts them.", "standard_errors": "Rough allowances for tied endings, a field in a slab, charge in r²SCAN's bands or a semimetal's gap on the k-mesh. They aren't statistical, and leave out the method's own error."}, "search": ["the learned potential PET-MAD, with D3's dispersion, relaxed 32 placings, and has a work of separation of 3.13 J/m² for this one", "Ag₂BaSnSe₄ ends, before relaxing and in one cell of its face, in Se₂, Ag₂BaSn at 1.5 Å, Se₂ at 3.0 Å", "Cr ends, before relaxing and in one cell of its face, in Cr, Cr at 0.9 Å, Cr at 1.7 Å, Cr at 2.6 Å", "the potential has no spin, and was given V in place of Cr", "in the search, magnetic Cr kept its bulk's structure throughout"], "other_endings": [], "bonding": "shortest distance across 2.47 Å (Cr–Se, the film's atom first); contacts within 1.17 times their covalent radii and 0.7 Å of both atoms' shortest: Cr–Se 25.2 per nm² at 2.47–2.87 Å, Cr–Ag 11.7 per nm² at 2.67–3.10 Å, Cr–Sn 5.0 per nm² at 2.77–2.87 Å", "magnetism": ["bulk Cr is antiferromagnetic, with 2.7 µB on Cr, which came lowest from 3 collinear starts in VASP's r²SCAN before it was relaxed, by 293 meV for each magnetic atom; longer and non-collinear orders weren't tried, and the real crystal's may differ", "in our DFT code's spheres, which differ from VASP's, its magnetic atoms nearest the interface have 2.6 to 3.0 µB on Cr, against 3.0 to 3.2 µB on Cr at the bare face; inside the slab they have 2.4 µB on Cr", "Cr's cells are counted as magnetic ones, and its slab's moments needn't cancel", "with spins started as in the bulk, the joined cell has 0.4 µB, and its parts −1.5"], "moments_of_the_structures_atoms_bohr_magnetons": [0.0, 0.0, 0.0, 0.0, 0.0, 0.0, 0.0, 0.0, 0.0, 0.0, 0.0, 0.0, 0.0, 0.0, 0.0, 0.0, 0.0, 0.0, 0.0, 0.0, 0.0, 0.0, 0.0, 0.0, -0.0, -0.0, -0.0, -0.0, -0.0, 0.0, -0.0, -0.0, -0.0, -0.0, -0.0, -0.0, -0.0, -0.0, -0.0, -0.0, -0.05, -0.03, -0.01, 0.04, 0.0, -0.1, -0.03, -0.04, -3.25, 2.98, -2.52, 2.57, -2.45, 2.47, -2.43, 2.43, -2.42, 2.45, -2.49, 2.47, -2.62, 2.96, -3.26, 2.99, -2.52, 2.57, -2.45, 2.48, -2.43, 2.43, -2.41, 2.37, -2.45, 2.46, -2.49, 3.01, -3.25, 2.98, -2.53, 2.57, -2.45, 2.47, -2.44, 2.44, -2.42, 2.37, -2.45, 2.54, -2.64, 2.84, -3.26, 2.99, -2.52, 2.57, -2.45, 2.47, -2.44, 2.44, -2.41, 2.49, -2.44, 2.45, -2.7, 2.67], "structure": {"cell_A": [[7.139, 0.0, 0.0], [0.0, 8.349, 0.0], [0.0, 0.0, 48.0]], "symbols": "Se Se Ag Ag Ba Sn Se Se Se Se Ag Ag Ba Sn Se Se Se Se Ag Ag Ba Sn Se Se Se Se Ag Ag Ba Sn Se Se Se Se Ag Ag Ba Sn Se Se Se Se Ag Ag Ba Sn Se Se Cr Cr Cr Cr Cr Cr Cr Cr Cr Cr Cr Cr Cr Cr Cr Cr Cr Cr Cr Cr Cr Cr Cr Cr Cr Cr Cr Cr Cr Cr Cr Cr Cr Cr Cr Cr Cr Cr Cr Cr Cr Cr Cr Cr Cr Cr Cr Cr Cr Cr Cr Cr Cr Cr Cr Cr", "substrate_atoms": 48, "positions_from_the_learned_potential_A": [[1.4, 6.73, 7.24], [5.75, 1.61, 7.23], [3.74, 1.45, 8.77], [3.41, 6.89, 8.77], [0.0, 4.17, 8.88], [0.0, 0.0, 8.6], [5.6, 6.92, 10.1], [1.55, 1.43, 10.1], [5.04, 2.71, 11.06], [2.1, 5.64, 11.06], [0.0, 5.67, 12.51], [0.0, 2.68, 12.51], [3.57, 0.0, 12.51], [3.57, 4.17, 12.51], [2.1, 2.72, 13.99], [5.03, 5.63, 13.99], [1.46, 6.9, 14.77], [5.67, 1.45, 14.77], [3.57, 1.49, 16.25], [3.57, 6.86, 16.25], [0.0, 4.17, 16.25], [0.0, 0.0, 16.25], [5.67, 6.9, 17.73], [1.46, 1.45, 17.73], [5.03, 2.72, 18.51], [2.1, 5.63, 18.51], [0.0, 5.67, 19.99], [0.0, 2.68, 19.99], [3.57, 0.0, 19.99], [3.57, 4.17, 19.99], [2.1, 2.72, 21.47], [5.03, 5.63, 21.47], [1.46, 6.9, 22.25], [5.67, 1.45, 22.25], [3.44, 1.44, 23.53], [3.47, 6.4, 23.83], [0.16, 4.21, 23.69], [0.03, 0.02, 23.73], [5.78, 6.71, 25.12], [1.44, 1.59, 25.15], [6.23, 2.14, 28.09], [2.23, 5.39, 26.2], [6.98, 6.31, 27.47], [0.99, 4.14, 28.55], [3.65, 0.02, 26.73], [3.59, 3.37, 27.7], [1.16, 8.28, 28.9], [4.52, 6.26, 28.94], [3.34, 8.31, 40.77], [2.15, 6.23, 39.91], [4.53, 6.23, 39.05], [3.34, 8.31, 38.19], [2.15, 6.23, 37.34], [4.53, 6.23, 36.48], [3.34, 8.31, 35.62], [2.15, 6.23, 34.77], [4.53, 6.23, 33.91], [3.34, 8.31, 33.05], [2.15, 6.23, 32.19], [4.53, 6.23, 31.34], [3.34, 8.31, 30.48], [2.15, 6.23, 29.62], [3.34, 4.14, 40.77], [2.15, 2.05, 39.91], [4.53, 2.05, 39.05], [3.34, 4.14, 38.19], [2.15, 2.05, 37.34], [4.53, 2.05, 36.48], [3.34, 4.14, 35.62], [2.15, 2.05, 34.77], [4.53, 2.05, 33.91], [3.34, 4.14, 33.05], [2.15, 2.05, 32.19], [4.53, 2.05, 31.34], [3.34, 4.14, 30.48], [2.15, 2.05, 29.62], [6.91, 2.05, 40.77], [5.72, 8.31, 39.91], [0.96, 8.31, 39.05], [6.91, 2.05, 38.19], [5.72, 8.31, 37.34], [0.96, 8.31, 36.48], [6.91, 2.05, 35.62], [5.72, 8.31, 34.77], [0.96, 8.31, 33.91], [6.91, 2.05, 33.05], [5.72, 8.31, 32.19], [0.96, 8.31, 31.34], [6.91, 2.05, 30.48], [5.72, 8.31, 29.62], [6.91, 6.23, 40.77], [5.72, 4.14, 39.91], [0.96, 4.14, 39.05], [6.91, 6.23, 38.19], [5.72, 4.14, 37.34], [0.96, 4.14, 36.48], [6.91, 6.23, 35.62], [5.72, 4.14, 34.77], [0.96, 4.14, 33.91], [6.91, 6.23, 33.05], [5.72, 4.14, 32.19], [0.96, 4.14, 31.34], [6.91, 6.23, 30.48], [5.72, 4.14, 29.62]], "relaxed_positions_A": [[1.4, 6.73, 7.24], [5.75, 1.61, 7.23], [3.74, 1.45, 8.77], [3.41, 6.89, 8.77], [0.0, 4.17, 8.88], [0.0, 0.0, 8.6], [5.6, 6.92, 10.1], [1.55, 1.43, 10.1], [5.04, 2.71, 11.06], [2.1, 5.64, 11.06], [0.0, 5.67, 12.51], [0.0, 2.68, 12.51], [3.57, 0.0, 12.51], [3.57, 4.17, 12.51], [2.1, 2.72, 13.99], [5.03, 5.63, 13.99], [1.46, 6.9, 14.77], [5.67, 1.45, 14.77], [3.57, 1.49, 16.25], [3.57, 6.86, 16.25], [0.0, 4.17, 16.25], [0.0, 0.0, 16.25], [5.67, 6.9, 17.73], [1.46, 1.45, 17.73], [5.03, 2.72, 18.51], [2.1, 5.63, 18.51], [0.0, 5.67, 19.99], [0.0, 2.68, 19.99], [3.57, 0.0, 19.99], [3.57, 4.17, 19.99], [2.1, 2.72, 21.47], [5.03, 5.63, 21.47], [1.46, 6.9, 22.25], [5.67, 1.45, 22.25], [3.47, 1.45, 23.56], [3.45, 6.3, 23.84], [0.17, 4.22, 23.74], [0.04, 0.02, 23.74], [5.74, 6.77, 25.13], [1.47, 1.57, 25.17], [6.07, 1.97, 28.37], [2.38, 5.19, 26.05], [7.19, 5.85, 27.18], [0.78, 3.87, 28.89], [3.53, -0.11, 26.91], [3.37, 3.33, 27.99], [1.11, 7.83, 29.02], [4.75, 6.27, 29.0], [3.27, 8.11, 41.0], [2.08, 6.02, 40.14], [4.46, 6.02, 39.29], [3.27, 8.11, 38.43], [2.08, 6.02, 37.57], [4.46, 6.02, 36.72], [3.27, 8.11, 35.86], [2.08, 6.02, 35.01], [4.46, 6.02, 34.15], [3.27, 8.09, 33.3], [2.07, 6.0, 32.44], [4.48, 6.0, 31.6], [3.31, 8.07, 30.72], [2.27, 5.84, 29.91], [3.27, 3.93, 41.0], [2.08, 1.84, 40.14], [4.46, 1.84, 39.29], [3.27, 3.93, 38.43], [2.08, 1.84, 37.57], [4.46, 1.84, 36.72], [3.27, 3.93, 35.86], [2.08, 1.84, 35.01], [4.46, 1.85, 34.15], [3.27, 3.93, 33.31], [2.07, 1.82, 32.46], [4.44, 1.85, 31.59], [3.21, 3.82, 30.81], [2.09, 1.71, 29.9], [6.84, 1.84, 41.0], [5.65, 8.11, 40.14], [0.89, 8.11, 39.29], [6.84, 1.84, 38.43], [5.65, 8.11, 37.57], [0.89, 8.11, 36.72], [6.84, 1.84, 35.86], [5.65, 8.11, 35.01], [0.89, 8.1, 34.15], [6.83, 1.85, 33.32], [5.66, 8.12, 32.44], [0.9, 8.11, 31.63], [6.82, 1.96, 30.83], [5.76, 8.34, 29.92], [6.84, 6.02, 41.0], [5.65, 3.93, 40.14], [0.89, 3.93, 39.29], [6.84, 6.02, 38.43], [5.65, 3.93, 37.57], [0.89, 3.93, 36.72], [6.84, 6.02, 35.86], [5.65, 3.94, 35.01], [0.89, 3.93, 34.15], [6.83, 6.03, 33.28], [5.63, 3.96, 32.43], [0.87, 3.94, 31.62], [6.87, 6.04, 30.59], [5.4, 3.95, 29.78]], "largest_force_eV_per_A": 0.074}, "notes_on_the_results": {"warnings": ["The Fermi level has reached r²SCAN's own conduction band, whose carriers hold it back, so the barriers are less sure. The edges are read just behind the relaxed atoms.", "The joined cell has rearranged, moving an atom of Se in Ag₂BaSnSe₄ by 3.4 Å, and another search could end elsewhere.", "The crystals have begun to react or mix, and the values include that. These atoms have lost at least half of their shortest bonds to their own crystal, and are bonded to the other: 1 Ag of Ag₂BaSnSe₄ (from Se to Cr), 1 Sn of Ag₂BaSnSe₄ (from Se to Cr) and 2 Se of Ag₂BaSnSe₄ (from Sn to Cr)."]}, "run_times": ["structure search with the learned potential PET-MAD and D3 (104 atoms): 176 s on 16 vCPUs (AMD EPYC).", "r²SCAN+rVV10 potentials and edges of a bulk crystal in our DFT code (8 atoms): 8 s on 16 vCPUs (AMD EPYC).", "HSE06 band edges of a bulk crystal in our DFT code (8 atoms): 16 s on 16 vCPUs (AMD EPYC).", "r²SCAN+rVV10 relaxation of a slab in our DFT code, 3 runs (48 to 104 atoms): 67 to 1,587 s each on 16 vCPUs (AMD EPYC).", "r²SCAN+rVV10 single point of a slab in our DFT code (104 atoms): 1,451 s on 60 vCPUs (AMD EPYC).", "r²SCAN+rVV10 single point of a slab in our DFT code, 2 runs (48 to 56 atoms): 77 to 465 s each on 16 vCPUs (AMD EPYC, Intel Xeon)."]}